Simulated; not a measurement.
{"material": "amorphous SiO₂/largely crystalline HfO₂ with an oxide layer of 50% V and 50% Y, at 3.6×10¹⁴ cations/cm²", "family": "thinner and thicker dipole layers between amorphous silica and largely crystalline hafnia", "design": {"dopant": "V", "codopant": "Y", "share": 50, "cations": 4}, "added_cations_1e14_per_cm2": {"V": 1.81, "Y": 1.81}, "method": "Learned potentials made this structure. NEP89 quenched the two films, and PET-MAD relaxed them, and then, with every mass set to 25 u, melted the middle of the stack at 5000 K, held it at 3200 K for 4.5 ps, cooled it to 1400 K in 9 ps and then to 100 K, and relaxed it. r²SCAN at 500 eV (PAW, Γ point, dipole correction) then relaxed it for up to 12 steps, towards 0.12 eV/Å. Atoms tagged 0 stayed where the potentials put them, and those tagged 2 moved as one body. The undoped stacks' and crystalline oxides' values were calculated beforehand in the DFT code, with the same PAW files. A threshold shift is the vacuum step of a blank, which is the same stack with a layer of HfO₂, less this stack's. The blank's layer has as many cations as this one. What HSE06 adds to the blank is taken from a blank with eight. No cell was tested for whether bonds still join the silica to the hafnia.", "check_against_measurements": "At this dose the method failed its check. With La, Al and Y, mean shifts from the blank were 0.165 V off, where predicting no shift gives 0.166, though the three came out in the measured order. From the stack with no layer, which wasn't the check's zero, they were 0.05 V off. The measured values were interpolated or scaled from other doses, and the other elements and quantities are unchecked at this one. No measured shift was compared for V. Measured with Y alone, in other stacks: −0.14 V for 0.1 nm of its oxide, and −0.22 V for 0.7 nm (Zheng et al., IEEE Transactions on Electron Devices, 2022).", "limits": "There is no silicon channel, gate metal or fixed charge, and the layer was put at the interface by hand. The potentials have no explicit long-range electrostatics. PET-MAD's energies favour large dipoles more than r²SCAN's do, so it probably exaggerates differences between layers. The slab's free faces can set its gap. The melt's height is fixed by an assumed volume for each oxide, which the added thickness mostly repeats.", "note": "This is one small glass. Its step scatters from glass to glass by 0.6 to 1.2 V, depending on the layer, so only the mean of many is a prediction. A state's shares are as the DFT code divides it among the atoms, and another division would give other shares.", "zero_of_the_shifts": "The blank only adds HfO₂ to HfO₂, which should shift nothing, yet its vacuum step lies 0.21 ± 0.05 V from that of the stack with no layer, for an unknown cause. So the zero of these shifts is unsure by about that much, and those from the blank were mostly more negative than the measured ones. This layer's mean shift is negative from the blank and positive from the stack with no layer, so the calculation doesn't show which way it moves a threshold.", "threshold_shift_of_all_cells_V": {"mean": -0.202, "standard_error": 0.075, "cells": 128, "mean_from_the_stack_with_no_layer": 0.011}, "r2SCAN": {"vacuum_step_hafnia_less_silica_eV": -1.437, "slab_gap_eV": 1.795, "highest_filled_state_shares": {"O": 0.95, "Si": 0.0, "Hf": 0.05, "Y": 0.0, "V": 0.0}, "lowest_empty_state_shares": {"O": 0.26, "Si": 0.01, "Hf": 0.01, "Y": 0.0, "V": 0.72}, "threshold_shift_V": -0.406, "largest_force_left_eV_per_angstrom": 0.07, "dopants": {"V": {"effective_coordination_number": 3.92, "oxygen_bond_angstrom": 1.728, "share_of_its_oxygens_on_Si": 0.29, "share_of_its_oxygens_on_Hf": 0.29}, "Y": {"effective_coordination_number": 4.86, "oxygen_bond_angstrom": 2.242, "share_of_its_oxygens_on_Si": 0.3, "share_of_its_oxygens_on_Hf": 0.6}}, "Si_O_Si_bridges": 44, "oxygens_on_one_Si": 8, "O_O_bonds": 0}, "structure_from_the_learned_potentials": {"cell_angstrom": [10.5, 10.5, 28.0], "elements": "O Si O Si O O O Si Si Si Si O O O O O O O Si O O O O O O O O Si Si O O O Si Si Si Si O O O O O Si O Si Si O O Si O O O Si Si Si O O Si O O O O O O O O O O Si Si O O Si O O O Hf Hf O O O O Hf Hf O O Hf O O O Hf Hf O Hf O O O O O O Hf Hf Hf O Hf Hf O O O O O O O O O Hf Hf Hf O O O O Hf Hf O O O Hf O O Hf O Hf Hf O Hf O O O O Hf O O O O Y O V V O O Y O O O O O", "tags": "000111001000100001110011001000101100001100001110000111111100111110111110122111221122221221111121112222111211111111122221222222111121212122122222111111111111", "positions_angstrom": [[5.39, 8.342, 5.752], [2.246, 3.444, 5.836], [2.34, 6.485, 7.82], [2.462, 8.948, 11.323], [10.306, 6.308, 12.58], [5.923, 9.234, 12.892], [1.194, 2.421, 5.118], [0.856, 8.887, 6.334], [8.957, 4.039, 9.362], [4.861, 2.137, 6.45], [2.404, 6.354, 6.191], [0.125, 1.775, 7.443], [9.599, 9.51, 10.309], [1.341, 10.381, 5.897], [5.27, 7.155, 8.068], [6.27, 3.005, 6.462], [5.158, 4.375, 8.311], [3.455, 3.686, 10.024], [1.775, 1.322, 11.133], [5.539, 6.591, 12.536], [3.773, 2.955, 5.543], [7.704, 4.504, 8.346], [9.082, 9.812, 12.888], [5.494, 4.139, 13.665], [3.962, 6.274, 5.822], [1.108, 8.76, 7.932], [2.568, 8.158, 9.919], [6.443, 4.4, 7.315], [5.823, 9.786, 6.366], [7.312, 9.922, 5.777], [7.333, 0.296, 10.203], [1.628, 7.661, 5.596], [4.607, 5.48, 13.346], [7.249, 1.869, 10.634], [0.986, 2.712, 8.423], [5.941, 8.342, 8.923], [6.418, 5.698, 6.323], [5.719, 9.681, 7.994], [2.764, 0.038, 11.131], [0.976, 8.862, 11.991], [4.353, 1.982, 8.002], [0.433, 1.247, 5.94], [5.031, 0.62, 5.892], [8.786, 10.09, 6.329], [10.236, 9.874, 11.734], [5.358, 8.319, 10.437], [3.548, 8.299, 12.316], [1.553, 7.498, 8.833], [9.752, 8.802, 6.066], [9.444, 0.815, 5.478], [1.853, 4.984, 5.501], [2.645, 4.008, 11.386], [0.036, 5.805, 11.075], [5.14, 8.096, 12.028], [0.338, 0.877, 11.758], [2.374, 2.528, 12.033], [5.576, 9.889, 14.355], [5.823, 2.491, 10.13], [0.121, 3.906, 9.07], [8.699, 10.322, 7.945], [7.553, 8.328, 9.157], [9.082, 5.078, 10.628], [7.454, 2.181, 12.182], [0.413, 6.784, 9.776], [1.569, 1.786, 9.602], [2.088, 3.343, 7.435], [1.243, 4.717, 11.139], [8.292, 9.766, 9.394], [4.675, 3.092, 9.163], [8.487, 2.566, 9.813], [4.996, 0.898, 14.304], [5.295, 6.881, 6.466], [4.669, 8.882, 15.185], [7.739, 0.541, 22.878], [7.41, 9.291, 21.064], [4.937, 5.578, 18.722], [3.358, 7.518, 15.963], [3.568, 0.686, 18.687], [10.179, 0.546, 22.827], [4.882, 9.298, 20.868], [0.695, 0.506, 19.164], [10.064, 2.25, 18.748], [1.048, 4.041, 21.353], [2.488, 4.04, 22.88], [4.929, 7.546, 22.826], [8.884, 5.792, 22.453], [8.93, 8.051, 14.832], [7.738, 4.041, 22.882], [2.161, 2.291, 21.065], [7.315, 0.475, 17.598], [7.88, 4.635, 16.682], [8.961, 4.035, 18.29], [2.256, 4.16, 17.404], [3.486, 5.816, 17.315], [2.488, 0.54, 22.879], [7.026, 3.288, 15.419], [6.373, 5.897, 17.206], [8.709, 0.706, 19.034], [7.411, 2.293, 21.066], [3.633, 5.791, 22.454], [3.634, 9.29, 22.453], [6.298, 4.043, 21.354], [8.739, 5.113, 14.956], [10.189, 5.872, 18.623], [7.402, 7.691, 17.813], [2.16, 9.291, 21.065], [0.706, 7.628, 19.118], [6.144, 9.323, 17.481], [0.861, 4.026, 19.168], [8.906, 6.434, 17.127], [5.794, 1.808, 17.033], [3.513, 3.158, 16.185], [6.088, 3.987, 19.177], [8.815, 1.838, 16.784], [4.747, 2.239, 18.766], [1.047, 0.542, 21.354], [8.884, 2.292, 22.455], [10.179, 4.047, 22.823], [10.133, 2.298, 20.869], [5.843, 7.451, 19.225], [7.739, 7.541, 22.879], [1.048, 7.542, 21.351], [8.884, 9.291, 22.454], [2.488, 7.54, 22.877], [10.132, 9.301, 20.868], [10.132, 5.8, 20.868], [5.128, 2.636, 15.207], [1.583, 7.764, 15.344], [6.113, 0.636, 19.273], [4.563, 9.483, 18.782], [2.161, 5.79, 21.065], [10.006, 9.315, 18.852], [6.298, 7.542, 21.353], [3.557, 3.892, 18.924], [6.297, 0.541, 21.353], [0.798, 2.453, 16.908], [7.411, 5.791, 21.067], [10.179, 7.546, 22.824], [8.686, 9.346, 17.247], [3.633, 2.29, 22.455], [4.883, 2.297, 20.871], [4.928, 4.045, 22.826], [4.929, 0.543, 22.825], [4.882, 5.8, 20.87], [0.001, 6.45, 14.796], [9.836, 2.714, 14.405], [8.802, 9.642, 14.592], [10.157, 1.806, 15.716], [0.778, 5.435, 16.916], [8.651, 7.701, 19.299], [7.798, 3.861, 13.438], [10.172, 0.092, 15.241], [3.98, 6.083, 14.667], [3.389, 8.38, 17.793], [3.452, 4.991, 12.337], [7.156, 10.176, 15.012]]}, "structure_after_r2SCAN": {"cell_angstrom": [10.5, 10.5, 28.0], "elements": "O Si O Si O O O Si Si Si Si O O O O O O O Si O O O O O O O O Si Si O O O Si Si Si Si O O O O O Si O Si Si O O Si O O O Si Si Si O O Si O O O O O O O O O O Si Si O O Si O O O Hf Hf O O O O Hf Hf O O Hf O O O Hf Hf O Hf O O O O O O Hf Hf Hf O Hf Hf O O O O O O O O O Hf Hf Hf O O O O Hf Hf O O O Hf O O Hf O Hf Hf O Hf O O O O Hf O O O O Y O V V O O Y O O O O O", "tags": "000111001000100001110011001000101100001100001110000111111100111110111110122111221122221221111121112222111211111111122221222222111121212122122222111111111111", "positions_angstrom": [[5.39, 8.342, 5.752], [2.246, 3.444, 5.836], [2.34, 6.485, 7.82], [2.516, 8.953, 11.322], [10.302, 6.298, 12.476], [6.119, 9.148, 12.778], [1.194, 2.421, 5.118], [0.856, 8.887, 6.334], [8.956, 3.992, 9.328], [4.861, 2.137, 6.45], [2.404, 6.354, 6.191], [0.125, 1.775, 7.443], [9.644, 9.45, 10.275], [1.341, 10.381, 5.897], [5.27, 7.155, 8.068], [6.27, 3.005, 6.462], [5.158, 4.375, 8.311], [3.532, 3.671, 10.069], [1.814, 1.314, 11.098], [5.602, 6.573, 12.169], [3.773, 2.955, 5.543], [7.704, 4.504, 8.346], [9.185, 9.797, 12.873], [5.761, 4.222, 13.332], [3.962, 6.274, 5.822], [1.108, 8.76, 7.932], [2.557, 8.105, 9.948], [6.443, 4.4, 7.315], [5.823, 9.786, 6.366], [7.312, 9.922, 5.777], [7.381, 0.261, 10.229], [1.628, 7.661, 5.596], [4.793, 5.509, 13.132], [7.303, 1.842, 10.61], [0.986, 2.712, 8.423], [5.941, 8.342, 8.923], [6.418, 5.698, 6.323], [5.719, 9.681, 7.994], [2.808, 0.036, 11.078], [1.036, 8.86, 11.994], [4.353, 1.982, 8.002], [0.433, 1.247, 5.94], [5.031, 0.62, 5.892], [8.786, 10.09, 6.329], [10.287, 9.852, 11.692], [5.277, 8.475, 10.364], [3.628, 8.35, 12.322], [1.553, 7.498, 8.833], [9.752, 8.802, 6.066], [9.444, 0.815, 5.478], [1.853, 4.984, 5.501], [2.683, 3.989, 11.4], [0.062, 5.77, 10.998], [5.197, 8.127, 11.928], [0.367, 0.86, 11.66], [2.377, 2.512, 12.032], [5.803, 9.963, 14.154], [5.879, 2.461, 10.098], [0.121, 3.906, 9.07], [8.699, 10.322, 7.945], [7.55, 8.305, 9.172], [9.094, 4.966, 10.661], [7.58, 2.229, 12.127], [0.377, 6.744, 9.7], [1.629, 1.814, 9.58], [2.088, 3.343, 7.435], [1.302, 4.724, 11.093], [8.319, 9.735, 9.395], [4.715, 3.074, 9.165], [8.514, 2.503, 9.715], [5.257, 0.957, 13.93], [5.295, 6.881, 6.466], [4.852, 9.077, 15.066], [8.129, 0.627, 22.462], [7.8, 9.377, 20.648], [5.302, 5.669, 18.32], [3.587, 7.624, 15.73], [3.959, 0.761, 18.25], [10.569, 0.632, 22.411], [5.272, 9.383, 20.452], [1.099, 0.582, 18.763], [10.45, 2.297, 18.332], [1.438, 4.127, 20.937], [2.878, 4.126, 22.464], [5.319, 7.632, 22.41], [9.274, 5.877, 22.037], [8.975, 7.981, 14.647], [8.128, 4.127, 22.466], [2.551, 2.377, 20.65], [7.669, 0.575, 17.187], [8.197, 4.611, 16.424], [9.348, 4.084, 18.015], [2.641, 4.196, 17.047], [3.798, 5.885, 16.993], [2.878, 0.626, 22.463], [7.333, 3.405, 15.054], [6.726, 5.978, 16.802], [9.118, 0.732, 18.594], [7.8, 2.378, 20.65], [4.023, 5.876, 22.038], [4.024, 9.375, 22.037], [6.688, 4.128, 20.939], [9.163, 5.018, 14.766], [10.612, 5.887, 18.239], [7.754, 7.756, 17.381], [2.55, 9.377, 20.649], [1.057, 7.684, 18.716], [6.536, 9.396, 17.13], [1.273, 4.085, 18.769], [9.281, 6.444, 16.822], [6.181, 1.873, 16.621], [3.94, 3.216, 15.872], [6.488, 4.073, 18.716], [9.147, 1.995, 16.387], [5.12, 2.323, 18.338], [1.437, 0.627, 20.938], [9.274, 2.378, 22.039], [10.569, 4.132, 22.408], [10.523, 2.384, 20.453], [6.25, 7.514, 18.822], [8.129, 7.627, 22.463], [1.438, 7.627, 20.935], [9.274, 9.377, 22.038], [2.878, 7.626, 22.462], [10.522, 9.386, 20.452], [10.522, 5.886, 20.452], [5.489, 2.696, 14.801], [1.798, 7.895, 15.16], [6.505, 0.749, 18.866], [4.943, 9.565, 18.398], [2.55, 5.876, 20.649], [10.399, 9.398, 18.425], [6.688, 7.627, 20.938], [3.942, 3.961, 18.567], [6.687, 0.626, 20.937], [1.161, 2.511, 16.496], [7.801, 5.876, 20.651], [10.569, 7.632, 22.408], [9.078, 9.461, 16.698], [4.023, 2.376, 22.039], [5.273, 2.383, 20.455], [5.318, 4.131, 22.41], [5.319, 0.629, 22.41], [5.272, 5.886, 20.454], [0.233, 6.528, 14.648], [10.184, 2.726, 13.956], [9.008, 9.609, 14.607], [10.5, 1.869, 15.299], [1.163, 5.47, 16.536], [8.97, 7.954, 18.859], [8.199, 4.034, 13.095], [10.504, 0.155, 14.937], [4.353, 6.25, 14.459], [3.727, 8.37, 17.598], [3.452, 4.946, 12.414], [7.369, 10.266, 14.83]]}, "run_times": ["melt and quench of 2 cells with the learned potential PET-MAD, 64 runs (156 atoms): 1,928 to 7,287 s each on 4 vCPUs (AMD EPYC, Intel Xeon).", "r²SCAN relaxation, 128 runs (156 atoms): 80 to 894 s each on 16 vCPUs (AMD EPYC, Intel Xeon).", "HSE06 single point, 4 runs (156 atoms): 507 to 569 s each on 16 vCPUs (AMD EPYC)."]}